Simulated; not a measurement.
{"material": "amorphous Ge₄₅Sb₁₁Se₂₉Te₁₅", "family": "selector and phase-change alloys", "design": {"base": "Ge", "second": "Sb", "second_percent": 11, "third": "Se", "third_percent": 29, "fourth": "Te", "fourth_percent": 15}, "nominal_atomic_percent": {"Ge": 45.0, "Sb": 11.0, "Se": 29.0, "Te": 15.0}, "method": "One cell of this glass, which learned potentials quenched from the melt and DFT then relaxed. One cell's values scatter about the glass's. The melts were cooled under a load, which was chosen to bring six trial glasses near their measured densities. So fast a quench leaves more disorder than a real glass has, and the composition may really crystallise or unmix. VASP then calculated the cells in r²SCAN+rVV10 at one k-point, without spin. A cell counts as relaxed if no force is over 0.15 eV/Å. A learned potential proposes how the ions follow a strain or a field, and directions in which it slides are pinned. That can leave one cell's modulus a fifth too high. The moduli are Voigt's averages, an upper bound. Neighbours are counted within 0.4 Å of the sum of their covalent radii but not across four-membered rings, and their means are over the atoms. The mean bond length averages each kind of bond's median. The formation energy is from the elements' crystals and molecules, whose runs had their own cutoff and k-meshes, with no correction. The electrons' responses are plain r²SCAN's. The spectrum is of independent electrons on a finer mesh, with the empty bands raised by HSE06's shift. Tauc's line is fitted where α is 100,000 to 400,000 per cm. The index is at 1550 nm, from that spectrum alone. The index leaves out the defects' absorption, below the Tauc gap or under 0.25 eV in r²SCAN. A nearly gapless cell's index can be a fifth from the others'.", "check_against_measurements": {"summary": "Against measurements on chalcogenide films and glasses, this method's mean error, and its root-mean-square error in a change, were: density 3% low and 4% (32 cases, and 1 with no value); Young's modulus 14% low and 20% (32 cases); index 7% high and 11% (18 cases); dielectric constant κ 4% high and 24% (8 cases, and 2 with no value); Tauc gap 22% low and 29% (27 cases). Over amorphous materials of all sorts, they were 1% high and 2% for 50 bond lengths, and 1% high and 13% for 53 coordination numbers. Between like materials the Tauc gap did no better than predicting no change. There were too few cases to judge dielectric constant κ. No formation energy or thermal conductivity was compared.", "properties": {"density": {"bar": "met", "least_change_taken_as_resolved": "10%"}, "Young's modulus": {"bar": "missed, with an error in a change of 20%, against a bar of 13% and 44% for predicting no change", "least_change_taken_as_resolved": "22%"}, "refractive index": {"bar": "missed, with an error in a change of 11%, against a bar of 3.5% and 22% for predicting no change", "least_change_taken_as_resolved": "13%"}, "mean bond length": {"bar": "missed, with an error in a change of 2.7% among films, against a bar of 2% and 22% for predicting no change", "least_change_taken_as_resolved": "4%"}, "mean coordination number": {"bar": "missed, with an error in a change of 13% (15% among films), against a bar of 10% and 69% for predicting no change", "least_change_taken_as_resolved": "17%"}}, "failed": {"Tauc gap, between like materials": "an error in a change of 29%, against a bar of 9% and 24% for predicting no change"}}, "atoms_in_the_cell": {"Ge": 46, "Sb": 12, "Se": 30, "Te": 15}, "density_g_per_cm3": 5.209, "youngs_modulus_gpa": 32.069, "mean_coordination": 3.068, "mean_bond_length_angstrom": 2.574, "formation_energy_ev_per_atom": -0.032, "refractive_index": 4.273, "tauc_gap_ev": 0.504, "bulk_modulus_gpa": 23.511, "shear_modulus_gpa": 12.599, "hse06_gap_between_levels_at_gamma_ev": 0.593, "failures": ["It gave no response to a field. Its ε∞ was very uneven or far too large, as a level in the gap can make it, and is left out."], "structure_from_the_learned_potential": {"cubic_cell_side_angstrom": 14.307, "positions_angstrom": {"Ge": [[3.022, 13.69, 6.377], [11.808, 10.873, 10.944], [10.183, 7.664, 10.792], [2.298, 0.608, 12.653], [8.038, 2.962, 4.248], [6.199, 4.757, 1.945], [10.288, 10.715, 2.632], [11.635, 3.481, 9.797], [10.084, 4.784, 8.1], [6.926, 13.711, 1.344], [14.302, 3.313, 1.345], [9.989, 11.196, 6.366], [3.79, 6.472, 13.543], [7.872, 0.631, 5.276], [11.797, 0.887, 14.008], [5.035, 12.462, 5.408], [13.053, 6.851, 14.055], [4.151, 11.709, 8.862], [8.459, 11.19, 4.334], [9.518, 9.575, 8.129], [0.246, 9.75, 2.114], [1.126, 1.133, 0.466], [2.502, 1.769, 5.949], [4.774, 0.627, 13.008], [12.418, 10.99, 5.787], [13.096, 7.769, 4.723], [10.154, 4.325, 1.632], [2.782, 0.655, 2.275], [1.392, 11.883, 5.893], [11.69, 6.207, 12.077], [5.563, 6.429, 10.389], [4.034, 11.643, 11.32], [11.147, 2.349, 11.978], [9.827, 13.418, 7.442], [1.583, 12.904, 3.457], [2.363, 10.402, 7.792], [9.706, 11.699, 0.487], [2.326, 8.218, 11.802], [11.126, 0.111, 9.341], [12.639, 10.932, 3.32], [6.9, 13.152, 3.868], [0.856, 13.547, 9.812], [5.91, 2.978, 12.831], [10.164, 8.233, 2.386], [9.038, 5.749, 5.696], [2.53, 3.915, 10.664]], "Sb": [[7.362, 0.065, 7.903], [13.732, 13.386, 0.192], [3.857, 3.196, 2.702], [8.43, 9.297, 12.025], [6.203, 8.881, 1.63], [1.261, 4.469, 3.663], [5.806, 4.627, 8.313], [6.824, 9.001, 4.468], [7.562, 7.723, 7.828], [1.673, 5.437, 6.5], [4.081, 10.087, 4.528], [6.437, 11.652, 7.509]], "Se": [[1.851, 12.546, 12.03], [1.976, 11.339, 1.65], [9.706, 14.041, 0.052], [12.631, 1.761, 8.46], [0.274, 5.015, 13.936], [10.777, 10.166, 13.297], [7.362, 11.362, 0.378], [5.807, 13.194, 11.746], [3.689, 8.725, 6.739], [8.73, 6.073, 9.747], [11.963, 2.467, 1.635], [11.444, 8.394, 8.9], [12.479, 13.274, 11.019], [4.498, 2.787, 5.202], [0.728, 1.98, 4.396], [3.464, 14.0, 8.729], [13.61, 12.886, 6.608], [6.755, 5.074, 4.404], [8.035, 3.401, 7.738], [6.278, 8.718, 9.879], [4.274, 9.633, 12.527], [0.945, 1.524, 10.941], [10.237, 3.933, 4.555], [4.41, 13.661, 0.8], [1.731, 3.179, 7.795], [12.073, 6.75, 1.932], [10.013, 7.847, 4.755], [3.206, 6.515, 10.019], [6.131, 6.237, 12.702], [13.51, 9.147, 6.734]], "Te": [[0.049, 9.103, 13.868], [9.194, 1.085, 10.819], [13.234, 5.351, 5.87], [10.49, 0.397, 5.285], [0.909, 9.648, 9.782], [8.03, 2.466, 1.653], [13.218, 13.477, 2.985], [8.331, 7.136, 0.899], [1.249, 7.898, 3.57], [4.978, 2.66, 10.212], [13.412, 5.366, 10.31], [3.384, 3.781, 13.543], [9.129, 11.324, 10.124], [4.183, 6.811, 1.932], [9.929, 4.439, 12.99]]}}, "structure_relaxed_by_dft": {"cubic_cell_side_angstrom": 14.255, "positions_angstrom": {"Ge": [[2.958, 13.574, 6.436], [11.744, 10.812, 10.873], [10.115, 7.623, 10.78], [2.366, 0.607, 12.586], [7.923, 2.961, 4.206], [6.088, 4.792, 1.922], [10.263, 10.665, 2.609], [11.54, 3.456, 9.687], [9.966, 4.742, 7.981], [6.936, 13.743, 1.373], [0.162, 3.364, 1.234], [9.908, 11.206, 6.297], [3.788, 6.274, 13.459], [7.774, 0.641, 5.295], [11.876, 0.873, 13.967], [4.956, 12.417, 5.375], [13.1, 6.878, 13.938], [4.124, 11.475, 8.875], [8.385, 11.163, 4.272], [9.494, 9.575, 8.075], [0.314, 9.701, 2.146], [1.219, 1.128, 0.452], [2.5, 1.728, 6.082], [4.852, 0.622, 12.915], [12.337, 10.971, 5.808], [13.037, 7.826, 4.704], [10.193, 4.314, 1.657], [2.894, 0.652, 2.264], [1.342, 11.732, 5.914], [11.683, 6.182, 12.019], [5.472, 6.412, 10.336], [4.072, 11.541, 11.319], [11.257, 2.301, 11.926], [9.748, 13.38, 7.424], [1.591, 12.957, 3.54], [2.253, 10.254, 7.834], [9.736, 11.73, 0.481], [2.273, 8.118, 11.856], [11.096, 0.087, 9.306], [12.619, 10.819, 3.35], [6.825, 13.11, 3.848], [0.939, 13.468, 9.693], [6.063, 2.934, 12.714], [10.154, 8.189, 2.244], [8.983, 5.766, 5.596], [2.283, 3.815, 10.294]], "Sb": [[7.249, 0.006, 7.926], [13.781, 13.292, 0.212], [3.88, 3.176, 2.822], [8.363, 9.256, 12.049], [6.184, 8.918, 1.503], [1.203, 4.434, 3.736], [5.655, 4.637, 8.251], [6.712, 9.02, 4.367], [7.511, 7.768, 7.816], [1.554, 5.599, 6.644], [3.943, 10.071, 4.488], [6.385, 11.555, 7.46]], "Se": [[1.888, 12.511, 11.929], [1.999, 11.343, 1.713], [9.744, 14.046, 14.213], [12.601, 1.718, 8.386], [0.429, 5.098, 13.739], [10.733, 10.121, 13.229], [7.395, 11.395, 0.356], [5.839, 13.127, 11.616], [3.708, 8.651, 6.701], [8.647, 6.042, 9.672], [12.059, 2.495, 1.605], [11.378, 8.355, 8.876], [12.469, 13.21, 10.955], [4.528, 2.688, 5.408], [0.689, 1.967, 4.579], [3.516, 13.825, 8.777], [13.525, 12.842, 6.665], [6.731, 5.14, 4.439], [7.893, 3.388, 7.678], [6.222, 8.714, 9.877], [4.182, 9.617, 12.643], [0.95, 1.517, 10.893], [10.162, 3.87, 4.541], [4.469, 13.6, 0.775], [1.519, 3.246, 7.851], [12.087, 6.708, 1.85], [9.921, 7.801, 4.619], [3.153, 6.553, 9.911], [6.16, 6.093, 12.597], [13.441, 9.121, 6.774]], "Te": [[14.253, 9.217, 13.804], [9.183, 1.136, 10.769], [13.127, 5.341, 5.774], [10.405, 0.434, 5.263], [0.859, 9.622, 9.936], [7.987, 2.512, 1.584], [13.157, 13.385, 2.972], [8.31, 7.122, 0.75], [1.288, 7.874, 3.7], [4.861, 2.664, 10.117], [13.331, 5.383, 10.15], [3.685, 3.594, 13.881], [9.025, 11.275, 10.1], [4.16, 6.925, 1.851], [9.956, 4.378, 12.924]]}}, "run_times": ["melt and quench on a learned NEP in LAMMPS, and an anneal on PET-MAD-S 1.6, 6 runs (97 to 103 atoms): 1,157 to 1,234 s each on 4 vCPUs (AMD EPYC).", "r²SCAN+rVV10 relaxation in VASP, 6 runs (97 to 103 atoms): 301 to 1,877 s each on 16 vCPUs (AMD EPYC, Intel Xeon).", "r²SCAN response to a field in VASP, 4 runs (97 to 103 atoms): 1,417 to 3,755 s each on 16 vCPUs (AMD EPYC, Intel Xeon).", "r²SCAN+rVV10 force constants in VASP, 4 runs (97 to 103 atoms): 462 to 606 s each on 16 vCPUs (AMD EPYC).", "r²SCAN+rVV10 elastic constants in VASP, 6 runs (97 to 103 atoms): 677 to 1,508 s each on 16 vCPUs (AMD EPYC).", "HSE06 levels in VASP, 4 runs (97 to 103 atoms): 218 to 315 s each on 16 vCPUs (AMD EPYC).", "r²SCAN optical spectrum in VASP, 4 runs (97 to 103 atoms): 414 to 729 s each on 16 vCPUs (AMD EPYC, Intel Xeon)."]}